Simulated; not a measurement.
{"formula": "BaLa2Ta2N6", "space_group": "I4/mmm", "property": "surface energy and work function", "of": {"face": "(1 0 1)", "termination": "half a plane of Ba, with N at 0.39 Å beneath it as cut"}, "method": {"name": "r²SCAN on a slab", "program": "dft", "known_error": "In our r²SCAN tests, work functions were 0.2 eV too low on average and up to 0.7 (37 faces of 16 crystals), and five elements' mean surface energies within 21% of measurement; compounds' are untested."}, "notes": ["Those differ slightly, which adds to the error of any difference between the runs, and can by itself fail a check.", "The surface stress is rough: in our test on one face of a metal, it went from 0.8 to 1.9 N/m with the mesh and the thickness.", "The cut leaves half of one plane on each side, and a face that ends in a whole plane can have very different values.", "The cut breaks 13.6 La–N (2.72 to 2.93 Å), 9.1 Ba–N (2.89 Å) and 4.5 Ta–N (2.07 Å) bonds per nm², for the two new faces together.", "The slab is bare and stoichiometric. A learned potential (PET-OMat) chose its cut and starting positions, from which r²SCAN relaxed it. A reconstruction may have been missed, and no other thickness was tried.", "The values leave out spin–orbit coupling."], "caution": "Some of these results are doubtful; see the notes after them.", "values": {"surface_energy_J_per_m2": 1.13, "work_function_eV": null, "tensile_surface_stress_averaged_over_directions_N_per_m": 1.9, "outer_atoms_move_out_from_slab_middle_A": {"Ba": -0.04}}, "structure": {"cell": {"a": 4.103, "c": 21.107}, "sites": [["Ba", "2a", 0, 0, 0], ["La", "4e", 0, 0, 0.1812], ["Ta", "4e", 0, 0, 0.3895], ["N", "4e", 0, 0, 0.2997], ["N", "8g", 0, 0.5, 0.0963]], "relaxed_in": "r²SCAN", "starting_structure": "a calculated one, made by putting other elements into a structure from the Materials Project or the Crystallography Open Database and relaxing it with the learned potential PET-OMat", "slab": {"atoms": 66, "thickness_A": 12.1, "surface_cell": {"a": 8.21, "b": 10.95, "gamma": 100.8}}}, "ground_state": {"method": "r²SCAN", "program": "dft", "energy_above_hull_meV_per_atom": 25, "magnetic_order": "none"}, "notes_on_the_results": {"notes": ["The crystal has next to no gap, but the slab has one of 0.95 eV, and its Fermi level is taken at the middle of that. So its levels are unreliable, and aren't given as values.", "Another cut of this face gives 1.05 J/m².", "The remaining notes are on the crystal's structure and ground state.", "The ground state's bands, in r²SCAN, touch or overlap only slightly, and that functional can close a real gap."]}, "run_times": {"this_property": ["The learned potential PET-OMat, first guess at the structure, which DFT may not use (11 atoms): 15 s on 4 vCPUs (AMD EPYC).", "The learned potential PET-OMat, screening and relaxations of candidate slabs, 3 runs (at most 112 atoms): from 70 s (1 face) to 5.5 min (12 faces) on 16 vCPUs, summing to 8.4 min.", "r²SCAN relaxation in a fixed cell, 2 runs (cell with vacuum): 65 s (22 atoms, 49 k-points, 6 steps) and 98 s (33 atoms, 27 k-points, 7 steps) on 4 vCPUs.", "r²SCAN single point (22 atoms, 100 k-points, cell with vacuum): 3.0 min on 4 vCPUs (Intel Xeon 6975P-C).", "r²SCAN single point (22 atoms, 700 k-points): 4 s on one H100 GPU.", "r²SCAN single point, 3 runs: from 2.1 min (11 atoms, 1,190 k-points) to 3.6 min (11 atoms, 1,330 k-points) on 4 vCPUs, summing to 8.0 min.", "r²SCAN single point with band energies (22 atoms, 100 k-points, bands at 28 k-points, cell with vacuum): 41 s on 16 vCPUs (AMD EPYC).", "r²SCAN relaxation in a fixed cell, 2 runs (cell with vacuum, 6 steps): 51 s (33 atoms, 36 k-points) and 68 s (66 atoms, 20 k-points) on 16 vCPUs (AMD EPYC).", "r²SCAN single point, 3 runs: from 38 s (33 atoms, 70 k-points, cell with vacuum) to 64 s (66 atoms, 35 k-points, cell with vacuum) on 16 vCPUs (AMD EPYC), summing to 2.8 min.", "r²SCAN single point with band energies, 3 runs (cell with vacuum): from 65 s (33 atoms, 70 k-points, bands at 24 k-points) to 2.0 min (66 atoms, 35 k-points, bands at 17 k-points) on 16 vCPUs (AMD EPYC), summing to 4.2 min.", "Together these used 5.8 vCPU-hours and 4 s of an H100.", "These runs were for 4 cuts of its faces together."]}}